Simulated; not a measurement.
{"fragment": "Co(EtCp)", "formula": "CoC7H9", "abbreviations": {"EtCp": "ethylcyclopentadienyl, C7H9"}, "face": "CoSi₂(110)", "about": "Part of a network of reactions for the thermal atomic layer deposition of CoSi2 on itself. The slab was cut from the crystal at rev-vdW-DF2's lattice (a = 5.349 Å), and is 7.6 Å thick, with its lowest 60% of atoms held and Co and Si outermost. In rev-vdW-DF2 its surface energy is 16% above that of the lowest face that was tried, (111), at chemical potentials midway between those of the film's equilibria with its two neighbouring solids. In rev-vdW-DF2's tests of this slab with Cl, CO and an adatom, a finer k-mesh than the energies' moved an energy of adsorption by up to 0.03 eV (1.8%), a wider cell (where the site was the same) by 0.02 eV (1.3%), and more held layers by 0.03 eV (1.8%), where the percentages are of those energies' mean size.", "method": "Plane-wave PAW DFT. rev-vdW-DF2 made the structures and vibrations, from starts that learned potentials proposed, and r²SCAN+rVV10, optB88-vdW and RPBE are single points on those structures. optB88-vdW is close kin to rev-vdW-DF2, so their agreement shows little, and RPBE has no dispersion, so it binds large fragments too weakly. A star marks what is adsorbed. Each fragment is alone in its cell on a clean face, where a film that grows is crowded and rough. Energies are electronic, with no zero-point energy unless they say so. The slab is Co30Si60, with its lowest 54 atoms held, in a cell of 1.21 nm² by 25 Å, with a dipole correction. Its k-mesh is 2×2 shifted for structures and 3×3 shifted for energies, which are extrapolated from a Gaussian smearing of 0.2 eV. Each energy had a search for lower electronic states. rev-vdW-DF2's also tested for a magnet, and the other methods have spin only where it found one. Free molecules and solids were relaxed in rev-vdW-DF2 too, in cells and meshes of their own, and each method has one cutoff for them and the slab. Atoms count as bonded within 1.22 times the sum of their covalent radii plus 0.1 Å, and hollows of different stacking aren't told apart. Wavenumbers are with the slab held still, so by the reduced mass the stretch of a bond to one of its atoms is too low, by up to about half where that atom is much the lighter.", "search": "The learned potential PET-MAD relaxed 112 starts, which were made by docking it at random sites. It then tried 96 changes to the lowest. Another learned potential relaxed 144 more starts. DFT relaxed 5 of the proposed structures.", "known_errors": ["Against 9 binding energies of H, O and small molecules on Ru, Rh and Ir, derived from measurements, the mean absolute error was 0.33 eV (29% of the mean size) in rev-vdW-DF2, 0.49 (43%) in r²SCAN+rVV10, 0.33 (29%) in optB88-vdW and 0.29 (25%) in RPBE. In rev-vdW-DF2, all of them were too strong. RPBE's error is mostly that of NH₃ and two alkanes, which it binds too weakly or not at all. In rev-vdW-DF2, 7 differences between them of over 0.2 eV (0.61 on average) were 25% off, and 100% had the right sign. So rev-vdW-DF2 missed our pass mark (0.2 eV and 25%, with differences under 50% off and 85% right in sign). Trends between faces are barely tested. No measured case had a halogen, a precursor or a large ligand, or was on Mo or a compound.", "In all 26 whole reactions that were checked against tabulated enthalpies (of metal halides, carbonyls and RuO₄), all four methods put the way from the gaseous precursor to the film too far uphill, by a mean 1.6 to 1.9 eV a molecule (47% to 57% of the mean size). Their spread doesn't show this error, and how it's shared among the steps is unknown.", "A random 75 early fragments were searched again, about three times as hard and from another seed. In rev-vdW-DF2 that found a state over 0.1 eV lower (3% of a mean formation energy) in 6 of them, by at most 0.8 eV. The larger ones among them had had about 50 to 65 starts on PET-MAD, where later ones have 112."], "formation_energy_eV": {"reaction": "Co(solid) + 7 CH4(g) → Co(EtCp)* + 9.5 H2(g)", "rev-vdW-DF2": 5.17, "r²SCAN+rVV10": 5.97, "optB88-vdW": 5.13, "RPBE": 6.97, "range": "1.84 eV, 32% of their mean size (0.84 eV without RPBE)", "signs": "agree"}, "in_rev-vdW-DF2": {"bonded": "Co to 2 Co and 2 Si", "bonds_to_the_slab_Å": {"Co1–Si(s)": [2.18, 2.19], "Co1–Co(s)": [2.51, 2.52]}, "own_bonds_Å": {"C2–C6": 1.52, "Co1–C9": 2.1, "C6–C9": 1.5, "Co1–C10": 2.07, "C9–C10": 1.44, "Co1–C12": 2.06, "C10–C12": 1.43, "Co1–C14": 2.06, "C12–C14": 1.43, "Co1–C16": 2.06, "C9–C16": 1.43, "C14–C16": 1.43}, "bader_charge_e": -0.11, "bader_charges_e": {"Co1": 0.05, "C2": 0.02, "C6": 0.07, "C9": -0.08, "C10": -0.11, "C12": -0.1, "C14": -0.1, "C16": -0.11}, "work_function_eV": {"clean": 5.09, "with_it": 4.39}, "d_band_centre_of_the_bonded_atoms_when_clean_eV": -1.17, "largest_move_of_a_slab_atom_Å": 0.17, "wavenumbers_cm-1": "40 52 63 79 111 159 176 200 225 274 352 381 414 434 575 579 615 759 808 816 822 855 886 890 970 1010 1033 1040 1048 1059 1191 1216 1248 1297 1339 1357 1364 1381 1416 1440 1447 1458 2908 2934 2944 3000 3012 3127 3135 3141 3150", "poses_and_their_eV_above_it_on_the_structures_mesh": [["Co to 2 Co and 2 Si", 0.0], ["Co to 4 Co and 6 Si; C to 1 Co (×2); C to 1 Si", 0.05], ["Co to 4 Co and 6 Si; C to 1 Co (×2)", 0.09], ["Co to 4 Co and 6 Si; C to 1 Si", 0.2]], "structure_Å": "Co1 0.00 0.00 1.65; C2 3.41 -0.89 3.45; H3 4.23 -1.60 3.62; H4 3.51 -0.51 2.42; H5 3.56 -0.04 4.14; C6 2.06 -1.56 3.67; H7 2.00 -1.93 4.71; H8 1.98 -2.46 3.02; C9 0.87 -0.68 3.43; C10 0.84 0.75 3.39; H11 1.70 1.41 3.43; C12 -0.52 1.18 3.26; H13 -0.87 2.21 3.19; C14 -1.34 0.01 3.21; H15 -2.43 -0.01 3.10; C16 -0.48 -1.13 3.30; H17 -0.80 -2.17 3.28; Co(s) -0.60 1.80 0.00; Co(s) 0.67 -1.79 0.01; Si(s) 1.43 0.50 0.06; Si(s) -1.33 -0.49 0.00"}, "run_times": ["a search for a fragment's poses with the learned potential PET-MAD (107 atoms): 905 s on 16 vCPUs (AMD EPYC).", "relaxations with a learned potential, and not DFT (107 atoms): 42 s on one shared H100.", "rev-vdW-DF2 relaxation of a slab, 6 runs (90 to 107 atoms): 25 to 534 s each on 16 vCPUs (AMD EPYC, Intel Xeon).", "rev-vdW-DF2 single point on a slab, with a search for lower electronic states, 4 runs (90 to 107 atoms): 59 to 470 s each on 16 vCPUs (AMD EPYC, Intel Xeon).", "r²SCAN+rVV10 single point on a slab, with a search for lower electronic states, 2 runs (90 to 107 atoms): 132 to 196 s each on 16 vCPUs (AMD EPYC).", "optB88-vdW single point on a slab, with a search for lower electronic states, 2 runs (90 to 107 atoms): 103 to 154 s each on 16 vCPUs (Intel Xeon).", "RPBE single point on a slab, with a search for lower electronic states, 2 runs (90 to 107 atoms): 38 to 39 s each on 16 vCPUs (AMD EPYC, Intel Xeon).", "rev-vdW-DF2 force constants of an adsorbate by finite differences in the DFT code, 3 runs (107 atoms): 636 to 1,074 s each on 16 vCPUs (AMD EPYC, Intel Xeon)."]}